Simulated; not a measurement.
{"formula": "C15H16O4", "space_group": "P2_1", "property": "Bader charges", "method": {"name": "r²SCAN+rVV10, with Bader's analysis of the density", "program": "our DFT code", "known_error": "In our tests on over 100 crystals, our DFT code's and VASP's mean charges of an element differed by 0.01 e in the median, and by about 0.3 e at most, in perchlorates, where our DFT code's match a calculation with all the electrons."}, "notes": ["Sites are numbered by element in the order of the structure's list, and are given only where an element's atoms differ by 0.05 e or more.", "A Bader charge is not an oxidation state: in a salt it's usually smaller, and in an alloy it also counts how the atoms share the space.", "Our own script averages the atoms' charges, and gives any maximum of the density on a bond between two like atoms of a non-metal or metalloid to those atoms.", "The remaining notes are on the crystal's structure and ground state.", "In a crystal of molecules, the gap in r²SCAN+rVV10 was typically 35 to 45% narrower than by G₀W₀ in our tests."], "structure": {"cell": {"a": 4.849, "b": 8.444, "c": 15.434, "beta": 93.68}, "sites": [["C", "2a", 0.013, -0.004, 0.3684], ["C", "2a", 0.0171, 0.3282, 0.1515], ["C", "2a", 0.0305, 1, 0.8253], ["C", "2a", 0.0803, 0.5126, 0.5484], ["C", "2a", 0.0821, 0.117, 0.8953], ["C", "2a", 0.1084, 0.2537, 0.2947], ["C", "2a", 0.1049, 0.3793, 0.686], ["C", "2a", 0.2304, 0.1045, 0.3371], ["C", "2a", 0.2601, 0.426, 0.182], ["C", "2a", 0.2878, 0.4148, 0.5205], ["C", "2a", 0.3134, 0.2819, 0.6586], ["C", "2a", 0.3319, 0.3702, 0.2713], ["C", "2a", 0.3671, 0.3373, 0.9388], ["C", "2a", 0.405, 0.2992, 0.5756], ["C", "2a", 0.4578, 0.9541, 0.1068], ["H", "2a", 0.0276, 0.8124, 0.6609], ["H", "2a", 0.0189, 0.7861, 0.9146], ["H", "2a", -0.0114, 0.6025, 0.5052], ["H", "2a", 0.0338, 0.366, 0.7508], ["H", "2a", 0.1332, 0.0208, 0.7661], ["H", "2a", 0.18, 0.3919, 0.9604], ["H", "2a", 0.3556, 0.0441, 0.2909], ["H", "2a", 0.2815, 0.8953, 0.1335], ["H", "2a", 0.3702, 0.1436, 0.3912], ["H", "2a", 0.362, 0.4291, 0.4562], ["H", "2a", 0.4107, 0.4743, 0.1407], ["H", "2a", 0.406, 0.1932, 0.702], ["H", "2a", 0.3771, 0.0431, 0.0607], ["H", "2a", 0.4213, 0.5136, 0.8408], ["H", "2a", 0.4806, 0.2817, 0.9943], ["H", "2a", 0.4313, 0.7242, 0.4459], ["O", "2a", 0.0433, 0.6254, 0.0391], ["O", "2a", 0.0473, 0.7178, 0.7854], ["O", "2a", 0.2899, 0.2129, 0.8767], ["O", "2a", 0.4694, 0.9068, 0.6814]], "relaxed_in": "r²SCAN+rVV10", "starting_structure": "a measured one from the Crystallography Open Database"}, "values": {"mean_charges_e": {"C": 0.24, "H": 0.07, "O": -1.17}, "charges_of_unlike_sites_e": {"C1": -0.01, "C2": 0.51, "C3": -0.09, "C4": -0.06, "C5": 1.64, "C6": 0.43, "C7": -0.05, "C8": 0.03, "C9": -0.11, "C10": -0.06, "C11": -0.05, "C12": 1.07, "C13": 0.42, "C14": -0.04, "C15": -0.01, "H1": 0.1, "H2": 0.14, "H3": 0.05, "H4": 0.03, "H5": 0.13, "H6": 0.07, "H7": 0.04, "H8": 0.01, "H9": 0.06, "H10": 0.07, "H11": 0.12, "H12": 0.06, "H13": 0.03, "H14": 0.05, "H15": 0.04, "H16": 0.05, "O1": -1.24, "O2": -1.1, "O3": -1.15, "O4": -1.2}, "mean_basin_volumes_Å3": {"C": 9.4, "H": 6.5, "O": 15.9}}, "ground_state": {"method": "r²SCAN+rVV10", "program": "our DFT code", "energy_above_hull_meV_per_atom": 217, "magnetic_order": "none"}, "notes_on_the_results": {"notes": ["The basins leave out 3% of the cell, where the density is under 0.001 electrons per bohr³.", "The remaining notes are on the crystal's structure and ground state.", "Its volume ends 6% smaller than in the measured structure from which it began. The calculation leaves out thermal and zero-point expansion."]}, "run_times": {"this_property": ["Our DFT code, r²SCAN+rVV10 single point with Bader charges (70 atoms, 72 k-points): 52 s on 16 vCPUs (Intel Xeon)."]}}